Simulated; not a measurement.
{"formula": "La4Ag3Sn", "space_group": "I4/mmm", "property": "magnetic ordering temperature, exchange couplings and magnons", "method": {"name": "r²SCAN linear response, with a classical Monte Carlo", "program": "The DFT code and UppASD 6.0.2"}, "notes": ["The spins are turned slightly, with all the electrons free to relax, and the energy is mapped on E = −Σ J e·e over pairs of unit vectors, so a positive J favours parallel spins.", "The Curie–Weiss temperature is much rougher than an ordering temperature, and can have the wrong sign where couplings compete.", "A coupling's neighbours are the number of such pairs that an atom of its first site has, on average.", "The values leave out spin–orbit coupling."], "caution": "Some of these results are doubtful; see the notes after them.", "structure": {"cell": {"a": 5.448, "c": 15.479}, "sites": [["La", "8g", 0, 0.5, 0.127], ["Ag", "2a", 0, 0, 0], ["Ag", "4e", 0, 0, 0.2455], ["Sn", "2b", 0, 0, 0.5]], "relaxed_in": "r²SCAN", "starting_structure": "a calculated one from the Alexandria database"}, "values": {"curie_temperature_K": 32, "mean_field_temperature_K": 42, "curie_weiss_temperature_K": 42, "model_keeps_the_order": true, "magnon_bandwidth_meV": 213, "mean_spins_with_what_they_induce_μB": {"La": 0.19}, "chief_couplings": [{"pair": "La–La", "distance_Å": 3.81, "neighbours": 1, "J_meV": 1.19}, {"pair": "La–La", "distance_Å": 3.85, "neighbours": 4, "J_meV": 1.59}, {"pair": "La–La", "distance_Å": 3.93, "neighbours": 1, "J_meV": 2.03}, {"pair": "La–La", "distance_Å": 5.42, "neighbours": 4, "J_meV": -0.12}, {"pair": "La–La", "distance_Å": 6.72, "neighbours": 2, "J_meV": -0.35}, {"pair": "La–La", "distance_Å": 6.72, "neighbours": 2, "J_meV": -0.05}, {"pair": "La–La", "distance_Å": 7.7, "neighbours": 4, "J_meV": 0.35}, {"pair": "La–La", "distance_Å": 7.74, "neighbours": 2, "J_meV": 0.28}]}, "ground_state": {"method": "r²SCAN", "program": "dft", "energy_above_hull_meV_per_atom": 47, "magnetic_order": "ferromagnetic", "kind_of_order_is_decided_in_this_method": false}, "notes_on_the_results": {"notes": ["No d or f shell in it has a moment of over 0.25 μB, so the model takes the atoms with the largest moments for its spins. Such moments needn't act as rigid spins, so its temperatures may be far off.", "In this calculation it is a metal.", "All of one atom's couplings add up to: La +10.9 meV. The model fades them out between 12 and 24 Å, and each sum is of the faded ones, though the chief couplings are given whole.", "In the model this order is stable against every small turn, so no spiral, canting or other order lies lower.", "Moments this small change their size as they turn, which the model leaves out, so the temperatures may be wrong by a factor of two or more.", "The magnons are from linear spin-wave theory without anisotropy, and the stiffness D of ħω = Dq² is 364 meV Å², the geometric mean of three principal values that run from 300 to 400. That is an exchange stiffness A of 0.48 pJ/m. But the long waves depend too much on distant couplings for that to be given as a value. The higher magnons would be broadened by the electrons' spin flips. The model holds these small moments at a fixed size, so its magnons may be far off.", "The response is on a k-mesh of 512 points, with a smearing of 0.1 eV.", "A metal's distant couplings converge slowly. In our test on 142 metals of up to 16 atoms, by the force theorem, a k-mesh 1.5 times as fine, with the couplings faded out by 36 Å, changed the mean-field temperature by a median 1%. It changed those stiffnesses and magnon speeds that we would give as values by a median 3%, and one in ten by over 14%, and it reversed the order's stability against small turns in 9 of the metals.", "The remaining notes are on the crystal's structure and ground state.", "The magnetic order is undecided, since a rougher run with opposed spins, which are slight within the atomic spheres, ended near or below parallel spins and wasn't followed up. DFT often gives a metal weak moments that the real one lacks, so this one's may not be real."]}, "run_times": {"this_property": ["r²SCAN single point (8 atoms, 75 k-points, spin-polarised, light settings): 13 s on 4 vCPUs (AMD EPYC).", "r²SCAN single point with exchange couplings (8 atoms, 512 k-points, spin-polarised): 18 min on 16 vCPUs (Intel Xeon).", "UppASD, classical Heisenberg Monte Carlo temperature scan with the model's ground state and spin waves (4 spins and 2,040 couplings per cell, supercells of some thousands of spins): 6.0 min on 2 vCPUs (AMD EPYC).", "Together these used 4.9 vCPU-hours."]}}